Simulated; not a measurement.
{"subject": "Diffusion of one Ge adatom on bare α-quartz SiO₂(0001), closed by siloxane bridges", "series": ["Adatoms on bare α-quartz SiO₂(0001), closed by siloxane bridges, in which the adatom changes", "Ge adatoms on bare faces of compounds and semiconductors, in which the substrate changes"], "substrate": "The cell has H₁₄O₇₇Si₃₅ and one adatom, in 12.88 × 12.88 Å at 120°, and is 23.4 Å high. The slab was cut from the bulk crystal, with five planes of Si. Its lowest layers are held at the bulk's places, and their cut bonds are capped with OH. Its top was annealed with the learned potential PET-MAD-S 1.6, and r²SCAN+rVV10 then chose among several forms. Its lattice constants are r²SCAN+rVV10's. Its highest filled level lies at its back. The clean slab was relaxed in each semilocal method, also from one random shake, which found nothing lower by over 0.02 eV.", "method": {"r²SCAN+rVV10": "Plane-wave PAW in the DFT code, with a cutoff of 570 eV (the middle of a smooth one), 2 × 2 k-points centred on Γ, Gaussian smearing of 0.01 eV extrapolated to zero, and a dipole correction. Spin is collinear, with a free moment. Each site and saddle is converged to 0.03 eV/Å on DFT's own forces, and each saddle's DFT curvature along its path is negative or nearly zero, unless a doubt says otherwise. Forces had an SCF tolerance of 1e-6 eV an atom, which is looser than the default. Each energy had the default, and the program's search for lower electronic states.", "rev-vdW-DF2": "Converged in the same way in the same cell, with a cutoff of 510 eV. Its points began at r²SCAN+rVV10's, and it had no search of its own for other sites or paths.", "PBEsol": "Converged in the same way in the same cell, with a cutoff of 510 eV. r²SCAN+rVV10's points didn't give its barriers, so it had a search of its own, from those paths.", "HSE06+D3(BJ)": "Single points on r²SCAN+rVV10's structures, at 510 eV, with the search for lower electronic states. D3 has its published weights, under which its coefficients can jump along a path, so the barriers are HSE06's without it. Only each route's highest saddle was repeated.", "search": "The learned potential PET-MAD-S v1.6.0 and then PET-OMat-S v1.0.0, corrected to this case's 153 r²SCAN+rVV10 points, proposed the structures. From 18 unlike places it found 4 sites and traced 11 paths between sites. Exchange with the surface's atoms isn't covered. Every energy here is DFT's, but which sites a saddle joins, and the stability of each point in other directions, rest on that corrected potential. Routes that stop at a minimum beneath the surface weren't sought.", "left_out": "The energies have no zero-point or thermal part, and no spin–orbit coupling. The cell is neutral, and the surface has no defects but those named."}, "known_errors": ["Against 87 measured barriers on flat faces, mostly of metals, r²SCAN+rVV10's median error is 26% (0.08 eV), more often too high than too low, which misses our mark of 20%. Between cases that share an adatom or a substrate and differ by over 0.1 eV, it has the right order in 169 of 186 pairs, with a mean error of 47% of the mean difference. The measurements have errors too, and those of different laboratories sometimes differ severalfold. Only 9 of them aren't on metals (Ge(001), Si(001), TiO2(110), graphene), and there the median error is 31% (0.09 eV), or 26% in PBEsol.", "Against 26 measured adsorption energies of metal atoms, nearly all on metals, r²SCAN+rVV10's median error is 26% (0.53 eV; always guessing the measured median gives 15%), and it binds too strongly in 21. That misses our mark of 10%.", "A harder search from other starts, begun on another potential, was made for 19 random cases of this sort (4 slower ones, on the less symmetric faces above all, had not ended, and may do worse). It changed 1 of 18 barriers by over 0.03 eV (+0.12 eV), and 3 more had a value in only one of the searches. Rearranged structures are only met by chance, and it met one over 0.1 eV below the usual search's lowest in 4 of those cases. In one its lowest site was 0.1 eV (3%) lower.", "Thicker or wider slabs of this sort weren't tried with an adatom."], "meanings": "An adsorption energy is from the clean slab and the free atom, and is negative where the atom binds. A barrier for hopping is the highest saddle on the lowest route that was found from the adatom's lowest site to a copy of it, less that site's energy. A structure counts as rearranged, and not as a site, if an atom of the slab has left its place, or if the adatom lies over 2 Å below where it would touch the slab from above (by covalent radii).", "doubts": ["Some of these results are doubtful; see the notes after them."], "energies_eV": {"barrier for hopping, in the easiest direction": {"r²SCAN+rVV10": 0.179, "rev-vdW-DF2": 0.153, "PBEsol": 0.194, "HSE06": 0.109}, "barrier for hopping, in any other direction": {"r²SCAN+rVV10": 0.191, "rev-vdW-DF2": 0.165, "PBEsol": 0.203, "HSE06": 0.119}, "adsorption energy": {"r²SCAN+rVV10": -0.382, "rev-vdW-DF2": -0.353, "PBEsol": -0.293, "HSE06+D3(BJ)": -0.436}}, "agreement_between_methods": ["The barrier for hopping spans 0.085 eV among these 4 methods, or 54% of their mean size.", "The adsorption energy spans 0.143 eV among these 4 methods, or 39% of their mean size.", "In r²SCAN+rVV10, rev-vdW-DF2 and HSE06 the saddle that is given here for another direction is the lower one, so there it gives the easiest direction's barrier.", "They agree on the sign of each energy that more than one of them gives."], "rates_per_second": {"about": "At 25, 100, 250 and 400 °C, for crossing one copy of that saddle from the site that its barrier counts from, by transition-state theory with no tunnelling or recrossing. Every method takes r²SCAN+rVV10's prefactors, which treat the adatom alone, on a held slab, as a quantum harmonic oscillator. The prefactors haven't been checked against measurements, and an error of 0.1 eV in a barrier changes a rate 49-fold at 25 °C and 5.6-fold at 400 °C.", "hopping, in the easiest direction": {"prefactor": "2.7e12, 2.7e12, 2.7e12, 2.7e12 (from vibrations of 0.8, 1.2 and 2.4 THz at the site, and 0.6 and 1.4 THz across the saddle)", "note": "The barrier is under 3 kT from 250 °C in HSE06, and from 400 °C in rev-vdW-DF2. The motion is then no longer by separate hops, and the rate is only a scale.", "r²SCAN+rVV10": "2.5e9, 1.0e10, 5.0e10, 1.2e11", "rev-vdW-DF2": "7.0e9, 2.3e10, 9.0e10, 1.9e11", "PBEsol": "1.4e9, 6.4e9, 3.6e10, 9.4e10", "HSE06": "3.9e10, 9.0e10, 2.4e11, 4.1e11", "fastest_over_slowest": "27, 14, 6.6, 4.3"}, "hopping, in any other direction": {"prefactor": "2.7e12, 2.7e12, 2.7e12, 2.7e12 (assumed to be that for hopping in the easiest direction, so these rates may be tenfold off or more)", "note": "The barrier is under 3 kT from 250 °C in HSE06, and from 400 °C in rev-vdW-DF2. The motion is then no longer by separate hops, and the rate is only a scale.", "r²SCAN+rVV10": "1.6e9, 7.1e9, 3.9e10, 9.9e10", "rev-vdW-DF2": "4.4e9, 1.6e10, 6.9e10, 1.6e11", "PBEsol": "9.9e8, 4.9e9, 3.0e10, 8.1e10", "HSE06": "2.6e10, 6.6e10, 1.9e11, 3.4e11", "fastest_over_slowest": "26, 14, 6.4, 4.3"}}, "routes_in_r²SCAN+rVV10": {"barrier for hopping, in the easiest direction": "On the corrected potential the route has 3 moves, of 3.0, 1.9 and 1.5 Å, and advances by (-3.7, -3.2) Å.", "barrier for hopping, in any other direction": "On the corrected potential the route has 3 moves, of 1.5, 1.0 and 3.1 Å, and advances by (-0.9, 4.8) Å."}, "sites_and_saddles_in_r²SCAN+rVV10": {"lowest site": {"nearest_neighbours_A": "1 O at 2.44, 1 Si at 3.47, 1 Si at 3.50", "height_over_the_clean_slab's_outermost_atom_A": 2.4, "most_displaced_atom_of_the_slab": "Si, by 0.02 Å", "adatom's_Bader_charge_e": 0.02, "adatom's_Hirshfeld_moment_muB": 1.79, "cell's_moment_muB": 2.0, "highest_filled_and_lowest_empty_level_at_the_sampled_k_points_from_the_vacuum_eV": {"r²SCAN+rVV10": [-4.35, -2.89], "HSE06+D3(BJ)": [-4.62, -2.53]}, "atoms_around_the_adatom_A": "Ge 0.00 0.00 0.00; O 0.06 -0.42 -2.40; Si 1.54 -0.71 -3.03; Si -1.22 -1.19 -3.05; O -2.56 -0.53 -2.49; O 2.55 0.45 -2.64; O 1.12 2.66 -2.49; O 2.04 -2.13 -2.49; O -2.05 2.04 -2.64; O -1.12 -2.74 -2.64"}, "saddle of the hop in the easiest direction": {"energy_over_the_lowest_site_eV": 0.191, "nearest_neighbours_A": "1 O at 3.08, 1 O at 3.25, 1 O at 3.55, 1 Si at 3.70, 1 Si at 3.79", "height_over_the_clean_slab's_outermost_atom_A": 2.76, "most_displaced_atom_of_the_slab": "O, by 0.04 Å", "adatom's_Bader_charge_e": 0.03, "adatom's_Hirshfeld_moment_muB": 1.87, "cell's_moment_muB": 2.0, "highest_filled_and_lowest_empty_level_at_the_sampled_k_points_from_the_vacuum_eV": {"r²SCAN+rVV10": [-4.48, -3.7], "HSE06+D3(BJ)": [-4.76, -3.28]}, "adatom's_rough_share_of_the_motion_along_the_path": 0.93, "atoms_around_the_adatom_A": "Ge 0.00 0.00 0.00; O -1.01 -0.74 -2.81; O 1.58 -0.65 -2.76; O -0.52 1.82 -3.00; Si 0.32 -1.42 -3.41; Si -1.56 0.67 -3.39; O -3.02 0.94 -2.76"}, "saddle of the hop in another direction": {"energy_over_the_lowest_site_eV": 0.179, "nearest_neighbours_A": "1 O at 3.10, 1 O at 3.25, 1 O at 3.44, 1 Si at 3.75, 1 Si at 3.81", "height_over_the_clean_slab's_outermost_atom_A": 2.72, "most_displaced_atom_of_the_slab": "O, by 0.04 Å", "adatom's_Bader_charge_e": 0.03, "adatom's_Hirshfeld_moment_muB": 1.86, "cell's_moment_muB": 2.0, "highest_filled_and_lowest_empty_level_at_the_sampled_k_points_from_the_vacuum_eV": {"r²SCAN+rVV10": [-4.48, -3.69], "HSE06+D3(BJ)": [-4.75, -3.26]}, "adatom's_rough_share_of_the_motion_along_the_path": 0.96, "atoms_around_the_adatom_A": "Ge 0.00 0.00 0.00; O -0.35 1.47 -2.71; O 1.62 -0.20 -2.81; O -1.54 -0.82 -2.97; Si 1.11 1.22 -3.36; Si -1.63 0.74 -3.37"}, "other site 1": {"energy_over_the_lowest_site_eV": 0.037, "nearest_neighbours_A": "1 O at 2.49, 1 Si at 3.48, 1 Si at 3.50", "height_over_the_clean_slab's_outermost_atom_A": 2.39, "most_displaced_atom_of_the_slab": "O, by 0.03 Å", "adatom's_Bader_charge_e": 0.02, "adatom's_Hirshfeld_moment_muB": 1.79, "cell's_moment_muB": 2.0, "highest_filled_and_lowest_empty_level_at_the_sampled_k_points_from_the_vacuum_eV": {"r²SCAN+rVV10": [-4.37, -3.0]}, "atoms_around_the_adatom_A": "Ge 0.00 0.00 0.00; O 0.32 0.32 -2.45; Si 1.68 -0.34 -3.02; Si -0.21 1.75 -3.02; O -1.67 2.03 -2.40; O 1.75 -1.89 -2.62; O -0.74 -2.76 -2.40; O 2.94 0.43 -2.39; O -2.85 -0.29 -2.63; O 0.83 2.90 -2.63"}, "other site 2": {"energy_over_the_lowest_site_eV": 0.087, "nearest_neighbours_A": "1 O at 2.59, 1 Si at 3.49, 1 Si at 3.52", "height_over_the_clean_slab's_outermost_atom_A": 2.37, "most_displaced_atom_of_the_slab": "O, by 0.06 Å", "adatom's_Bader_charge_e": 0.03, "adatom's_Hirshfeld_moment_muB": 1.79, "cell's_moment_muB": 2.0, "highest_filled_and_lowest_empty_level_at_the_sampled_k_points_from_the_vacuum_eV": {"r²SCAN+rVV10": [-4.39, -3.19]}, "atoms_around_the_adatom_A": "Ge 0.00 0.00 0.00; O -0.49 0.20 -2.53; Si -1.53 -0.96 -2.98; Si -0.57 1.76 -2.99; O 0.71 2.52 -2.37; O -1.00 -2.39 -2.47; O 1.62 -2.26 -2.38; O 2.68 0.81 -2.46; O -2.99 -0.67 -2.37; O -1.92 2.40 -2.45"}}, "in_the_other_searches": {"PBEsol": {"lowest site": {"nearest_neighbours_A": "1 O at 2.39, 1 Si at 3.43, 1 Si at 3.47", "size_of_the_adatom's_moment_muB": 1.78}, "saddle of the easiest hop": {"nearest_neighbours_A": "1 O at 3.05, 1 O at 3.13, 1 O at 3.47, 1 Si at 3.65, 1 Si at 3.83", "size_of_the_adatom's_moment_muB": 1.85}}}, "clean_surface": {"band_edges_on_a_Γ_centred_3x3_mesh_from_the_vacuum_eV": {"r²SCAN+rVV10": [-8.75, -2.25], "HSE06+D3(BJ)": [-9.68, -1.99]}, "the_same_at_the_k_points_of_the_adatom's_runs,_which_can_miss_the_edges": {"r²SCAN+rVV10": [-8.75, -2.25], "HSE06+D3(BJ)": [-9.68, -1.99]}}, "free_atom": {"moment_muB": {"r²SCAN+rVV10": 2.0, "rev-vdW-DF2": 2.0, "PBEsol": 2.0, "HSE06+D3(BJ)": 2.0}}, "notes_on_the_results": {"doubts": ["The search in r²SCAN+rVV10 ended with a site or path that DFT hadn't converged and that might change a barrier."]}, "run_times": ["r²SCAN+rVV10 relaxation of a clean slab (126 atoms): 133 s on 16 vCPUs (AMD EPYC).", "search for sites and paths on the learned potential PET-MAD-S v1.6.0 (127 atoms): 576 s on 16 vCPUs (Intel Xeon).", "r²SCAN+rVV10 single points that steer the search in the DFT code, 23 runs (127 atoms): 255 to 1,809 s each on 16 vCPUs (AMD EPYC, Intel Xeon).", "search for sites and paths on the learned potential PET-OMat-S v1.0.0, corrected to the DFT points so far, 24 runs (127 atoms): 513 to 3,138 s each on 16 vCPUs (AMD EPYC, Intel Xeon).", "r²SCAN+rVV10 points that settle a minimum, and its search for lower states, in the DFT code, 3 runs (127 atoms): 845 to 1,273 s each on 16 vCPUs (AMD EPYC, Intel Xeon).", "r²SCAN+rVV10 points that settle a saddle, and its search for lower states, in the DFT code, 9 runs (127 atoms): 419 to 8,771 s each on 16 vCPUs (AMD EPYC, Intel Xeon).", "r²SCAN+rVV10 single point of a clean slab, with the search for lower states, in the DFT code (126 atoms): 94 s on 16 vCPUs (AMD EPYC).", "r²SCAN+rVV10 states of a free atom in the DFT code (1 atoms): 449 s on 8 vCPUs (Intel Xeon).", "r²SCAN+rVV10 single point of a clean slab, for its band edges, in the DFT code (126 atoms): 9 s on one H200.", "r²SCAN+rVV10 single points for the adatom's vibrations in the DFT code, 3 runs (127 atoms): 515 to 570 s each on 16 vCPUs (Intel Xeon).", "rev-vdW-DF2 relaxation of a clean slab, 2 runs (126 atoms): 51 to 111 s each on 16 vCPUs (AMD EPYC).", "rev-vdW-DF2 single point of a clean slab, with the search for lower states, in the DFT code (126 atoms): 117 s on 16 vCPUs (AMD EPYC).", "rev-vdW-DF2 states of a free atom in the DFT code (1 atoms): 90 s on 8 vCPUs (AMD EPYC).", "rev-vdW-DF2 points that settle a saddle, and its search for lower states, in the DFT code, 4 runs (127 atoms): 383 to 2,477 s each on 16 vCPUs (AMD EPYC, Intel Xeon).", "rev-vdW-DF2 points that settle a minimum, and its search for lower states, in the DFT code, 3 runs (127 atoms): 313 to 367 s each on 16 vCPUs (AMD EPYC).", "PBEsol relaxation of a clean slab, 2 runs (126 atoms): 35 to 86 s each on 16 vCPUs (AMD EPYC).", "PBEsol single point of a clean slab, with the search for lower states, in the DFT code (126 atoms): 106 s on 16 vCPUs (AMD EPYC).", "PBEsol states of a free atom in the DFT code (1 atoms): 46 s on 8 vCPUs (AMD EPYC).", "PBEsol points that settle a saddle, and its search for lower states, in the DFT code, 9 runs (127 atoms): 231 to 3,061 s each on 16 vCPUs (AMD EPYC, Intel Xeon).", "PBEsol points that settle a minimum, and its search for lower states, in the DFT code, 3 runs (127 atoms): 291 to 365 s each on 16 vCPUs (AMD EPYC, Intel Xeon).", "PBEsol single points that steer the search in the DFT code, 15 runs (127 atoms): 72 to 407 s each on 16 vCPUs (AMD EPYC, Intel Xeon).", "PBEsol points that settle a saddle, and its search for lower states, in the DFT code, 15 runs (127 atoms): 30 to 237 s each on one H100.", "PBEsol single points that steer the search in the DFT code, 17 runs (127 atoms): 12 to 21 s each on one H100.", "HSE06+D3(BJ) single point of a clean slab, with the search for lower states, in the DFT code (126 atoms): 33 s on one H200.", "HSE06+D3(BJ) states of a free atom in the DFT code (1 atoms): 131 s on 8 vCPUs (Intel Xeon).", "HSE06+D3(BJ) single point of a clean slab, for its band edges, in the DFT code (126 atoms): 13 s on one H100.", "HSE06+D3(BJ) single points, with the search for lower states, in the DFT code (127 atoms): 152 s on one H100."]}